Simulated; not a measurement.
{"series": "Responses to fields and strains: ZrO2 with 1 uncompensated anion vacancy, in a cell of 32 formula units, as a (111) film", "what_changes": "the strain", "about": "These values are gathered from the members' own records, and the series may have further members that aren't given here. A pair of members is compared in the methods that have both. The methods disagree on it if two put it in opposite orders, each by more than any stated margin, and it's otherwise too close to tell if one is within that margin. Signs are counted likewise. A percentage is null where the mean size is within the margin. Agreement between methods doesn't show that they're right.", "quantities": [{"quantity": "the polar phase's static permittivity normal to the film", "methods_and_checks": ["DFT, for one domain at 0 K, from structures that the learned potential PET-MAD proposed. Each functional has its own relaxations. Against measurements, the static permittivity of stress-free cells in r²SCAN+rVV10 had errors of −31 to +145% (8 values) in HfO2 and its alloys and −11 to +27% (6 values) in ZrO2 and its alloys."], "members": [{"member": "-2%", "r²SCAN+rVV10": 25.1, "r²SCAN": 25.9, "PBEsol": 26.4, "LDA": 24.6}, {"member": "0%", "r²SCAN+rVV10": 25.2, "r²SCAN": 25.9, "PBEsol": 26.5, "LDA": 24.7}, {"member": "2%", "r²SCAN+rVV10": 26.5, "r²SCAN": 27.5, "PBEsol": 27.9, "LDA": 26.0}], "agreement": {"margin": 0.3, "all methods": {"on_each_member's_sign": {"agree": 3, "disagree": 0}, "on_each_pair's_order": {"agree": 2, "disagree": 0, "too_close_to_tell": 1}}, "r²SCAN against r²SCAN+rVV10": {"on_each_member's_sign": {"agree": 3, "disagree": 0}, "on_each_pair's_order": {"agree": 2, "disagree": 0, "too_close_to_tell": 1}, "mean_difference": 0.833, "mean_absolute_difference_as_percent_of_the_mean_size": 3.3, "mean_absolute_difference_in_changes_between_members_as_percent_of_their_mean_size": 21.4}, "PBEsol against r²SCAN+rVV10": {"on_each_member's_sign": {"agree": 3, "disagree": 0}, "on_each_pair's_order": {"agree": 2, "disagree": 0, "too_close_to_tell": 1}, "mean_difference": 1.33, "mean_absolute_difference_as_percent_of_the_mean_size": 5.2, "mean_absolute_difference_in_changes_between_members_as_percent_of_their_mean_size": 7.1}, "LDA against r²SCAN+rVV10": {"on_each_member's_sign": {"agree": 3, "disagree": 0}, "on_each_pair's_order": {"agree": 2, "disagree": 0, "too_close_to_tell": 1}, "mean_difference": -0.5, "mean_absolute_difference_as_percent_of_the_mean_size": 2.0, "mean_absolute_difference_in_changes_between_members_as_percent_of_their_mean_size": 0.0}}}, {"quantity": "the polar phase's e33, in C/m²", "methods_and_checks": ["DFT, for one domain at 0 K, from structures that the learned potential PET-MAD proposed. Each functional has its own relaxations. Signs are for an axis along the polarisation, as counted from the fluorite structure. This quantity wasn't checked against measurements in HfO2 or ZrO2."], "members": [{"member": "-2%", "r²SCAN+rVV10": -2.44, "r²SCAN": -2.13, "PBEsol": -2.29, "LDA": -2.65}, {"member": "0%", "r²SCAN+rVV10": -1.84, "r²SCAN": -1.64, "PBEsol": -1.73, "LDA": -1.98}, {"member": "2%", "r²SCAN+rVV10": -1.8, "r²SCAN": -1.74, "PBEsol": -1.7, "LDA": -1.8}], "agreement": {"margin": 0.015, "all methods": {"on_each_member's_sign": {"agree": 3, "disagree": 0}, "on_each_pair's_order": {"agree": 2, "disagree": 1}}, "r²SCAN against r²SCAN+rVV10": {"on_each_member's_sign": {"agree": 3, "disagree": 0}, "on_each_pair's_order": {"agree": 2, "disagree": 1}, "mean_difference": 0.19, "mean_absolute_difference_as_percent_of_the_mean_size": 9.4, "mean_absolute_difference_in_changes_between_members_as_percent_of_their_mean_size": 39.1}, "PBEsol against r²SCAN+rVV10": {"on_each_member's_sign": {"agree": 3, "disagree": 0}, "on_each_pair's_order": {"agree": 3, "disagree": 0}, "mean_difference": 0.12, "mean_absolute_difference_as_percent_of_the_mean_size": 5.9, "mean_absolute_difference_in_changes_between_members_as_percent_of_their_mean_size": 7.8}, "LDA against r²SCAN+rVV10": {"on_each_member's_sign": {"agree": 3, "disagree": 0}, "on_each_pair's_order": {"agree": 3, "disagree": 0}, "mean_difference": -0.117, "mean_absolute_difference_as_percent_of_the_mean_size": 5.8, "mean_absolute_difference_in_changes_between_members_as_percent_of_their_mean_size": 32.8}}}, {"quantity": "the polar phase's d33 with its plane clamped, in pm/V", "methods_and_checks": ["DFT, for one domain at 0 K, from structures that the learned potential PET-MAD proposed. Each functional has its own relaxations. Signs are for an axis along the polarisation, as counted from the fluorite structure. This quantity wasn't checked against measurements in HfO2 or ZrO2."], "members": [{"member": "-2%", "r²SCAN+rVV10": -3.5, "r²SCAN": -3.62, "PBEsol": -3.38, "LDA": -3.22}, {"member": "0%", "r²SCAN+rVV10": -2.26, "r²SCAN": -2.33, "PBEsol": -2.1, "LDA": -1.9}, {"member": "2%", "r²SCAN+rVV10": -0.95, "r²SCAN": -0.91, "PBEsol": -0.71, "LDA": -0.49}], "agreement": {"margin": 0.05, "all methods": {"on_each_member's_sign": {"agree": 3, "disagree": 0}, "on_each_pair's_order": {"agree": 3, "disagree": 0}}, "r²SCAN against r²SCAN+rVV10": {"on_each_member's_sign": {"agree": 3, "disagree": 0}, "on_each_pair's_order": {"agree": 3, "disagree": 0}, "mean_difference": -0.05, "mean_absolute_difference_as_percent_of_the_mean_size": 3.4, "mean_absolute_difference_in_changes_between_members_as_percent_of_their_mean_size": 6.3}, "PBEsol against r²SCAN+rVV10": {"on_each_member's_sign": {"agree": 3, "disagree": 0}, "on_each_pair's_order": {"agree": 3, "disagree": 0}, "mean_difference": 0.173, "mean_absolute_difference_as_percent_of_the_mean_size": 7.7, "mean_absolute_difference_in_changes_between_members_as_percent_of_their_mean_size": 4.7}, "LDA against r²SCAN+rVV10": {"on_each_member's_sign": {"agree": 3, "disagree": 0}, "on_each_pair's_order": {"agree": 3, "disagree": 0}, "mean_difference": 0.367, "mean_absolute_difference_as_percent_of_the_mean_size": 16.4, "mean_absolute_difference_in_changes_between_members_as_percent_of_their_mean_size": 7.1}}}, {"quantity": "the tetragonal phase's static permittivity normal to the film, with its fourfold axis at about 55° to the film's normal", "methods_and_checks": ["DFT, for one domain at 0 K, from structures that the learned potential PET-MAD proposed. Each functional has its own relaxations. Against measurements, the static permittivity of stress-free cells in r²SCAN+rVV10 had errors of −31 to +145% (8 values) in HfO2 and its alloys and −11 to +27% (6 values) in ZrO2 and its alloys."], "members": [{"member": "-2%", "r²SCAN+rVV10": 66.8, "r²SCAN": 73.7, "PBEsol": 73.3, "LDA": 51.8}, {"member": "0%", "r²SCAN+rVV10": 49.9, "r²SCAN": 57.4, "PBEsol": 53.0, "LDA": 41.3}, {"member": "2%", "note": "In r²SCAN the tetragonal cell has distorted with the cell's own period, and only 43% of the Hf and Zr that could have eight bonds keep them. That can halve its permittivity. The other methods are in a less distorted form.", "r²SCAN+rVV10": 31.8, "r²SCAN": 30.1, "PBEsol": 33.3, "LDA": 30.9}], "agreement": {"margin": 0.5, "all methods": {"on_each_member's_sign": {"agree": 3, "disagree": 0}, "on_each_pair's_order": {"agree": 3, "disagree": 0}}, "r²SCAN against r²SCAN+rVV10": {"on_each_member's_sign": {"agree": 3, "disagree": 0}, "on_each_pair's_order": {"agree": 3, "disagree": 0}, "mean_difference": 4.23, "mean_absolute_difference_as_percent_of_the_mean_size": 10.8, "mean_absolute_difference_in_changes_between_members_as_percent_of_their_mean_size": 26.3}, "PBEsol against r²SCAN+rVV10": {"on_each_member's_sign": {"agree": 3, "disagree": 0}, "on_each_pair's_order": {"agree": 3, "disagree": 0}, "mean_difference": 3.7, "mean_absolute_difference_as_percent_of_the_mean_size": 7.5, "mean_absolute_difference_in_changes_between_members_as_percent_of_their_mean_size": 14.3}, "LDA against r²SCAN+rVV10": {"on_each_member's_sign": {"agree": 3, "disagree": 0}, "on_each_pair's_order": {"agree": 3, "disagree": 0}, "mean_difference": -8.17, "mean_absolute_difference_as_percent_of_the_mean_size": 16.5, "mean_absolute_difference_in_changes_between_members_as_percent_of_their_mean_size": 40.3}}}]}